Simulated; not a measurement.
{"formula": "La6Cu8P8O3", "space_group": "C222", "property": "electric field gradients and quadrupole couplings", "method": {"name": "r²SCAN", "program": "dft", "known_error": "In our tests on 74 crystals, 83 quadrupole couplings of various elements lay typically 10% from the measured ones, and within 25% four times in five, though small ones can be far off."}, "notes": ["The gradients are for atoms at rest. Vzz is the tensor's principal value of largest size. A coupling is the size of eQVzz/h, for the isotope's tabulated quadrupole moment Q (Stone, IAEA, INDC(NDS)-0833, 2021). A site's number counts its element's sites in the structure's order.", "The remaining notes are on the crystal's structure and ground state.", "r²SCAN binds monovalent Cu in oxides too weakly against divalent Cu and the metal, by about 0.1 eV for each Cu atom in our test against measurement. So it makes Cu₂O unstable against CuO and Cu, though the real one is stable.", "r²SCAN puts Cu's and Ag's filled d levels too high, so such a compound's gap is typically 0.6 to 1.1 eV too narrow, and can close."], "caution": "Some of these results are doubtful; see the notes after them.", "values": {"sites": {"La1": {"Vzz_1e21_V_per_m2": 2.61, "asymmetry": 0.0, "isotope": "139La", "quadrupole_coupling_size_MHz": 13.0, "highest_NQR_line_MHz": 2.79}, "La2": {"Vzz_1e21_V_per_m2": 19.3, "asymmetry": 0.19, "isotope": "139La", "quadrupole_coupling_size_MHz": 96.2, "highest_NQR_line_MHz": 20.5}, "Cu1": {"Vzz_1e21_V_per_m2": -3.51, "asymmetry": 0.9, "Vzz_axis": "at 32° to its shortest bond (to P)", "isotope": "63Cu", "quadrupole_coupling_size_MHz": 18.7, "highest_NQR_line_MHz": 10.5}, "Cu2": {"Vzz_1e21_V_per_m2": -3.2, "asymmetry": 0.97, "Vzz_axis": "at 31° to its shortest bond (to P)", "isotope": "63Cu", "quadrupole_coupling_size_MHz": 17.0, "highest_NQR_line_MHz": 9.74}, "Cu3": {"Vzz_1e21_V_per_m2": -3.22, "asymmetry": 0.98, "isotope": "63Cu", "quadrupole_coupling_size_MHz": 17.1, "highest_NQR_line_MHz": 9.82}, "Cu4": {"Vzz_1e21_V_per_m2": -3.54, "asymmetry": 0.91, "Vzz_axis": "at 32° to its shortest bond (to P)", "isotope": "63Cu", "quadrupole_coupling_size_MHz": 18.8, "highest_NQR_line_MHz": 10.6}, "P1": {"Vzz_1e21_V_per_m2": 0.88, "asymmetry": 0.12}, "P2": {"Vzz_1e21_V_per_m2": 9.4, "asymmetry": 0.02}, "O1": {"Vzz_1e21_V_per_m2": 1.09, "asymmetry": 0.94, "isotope": "17O", "quadrupole_coupling_size_MHz": 0.674, "highest_NQR_line_MHz": 0.18}, "O2": {"Vzz_1e21_V_per_m2": 1.47, "asymmetry": 0.0, "isotope": "17O", "quadrupole_coupling_size_MHz": 0.91, "highest_NQR_line_MHz": 0.273}, "O3": {"Vzz_1e21_V_per_m2": 1.09, "asymmetry": 0.94, "isotope": "17O", "quadrupole_coupling_size_MHz": 0.676, "highest_NQR_line_MHz": 0.18}}}, "structure": {"cell": {"a": 5.687, "b": 26.515, "c": 5.687}, "sites": [["La", "4k", 0.25, 0.25, 0.2501], ["La", "8l", 0.2336, 0.4486, 0.7663], ["Cu", "4g", 0, 0.1553, 0], ["Cu", "4g", 0, 0.3446, 0], ["Cu", "4h", 0, 0.1566, 0.5], ["Cu", "4h", 0, 0.3446, 0.5], ["P", "8l", 0.246, 0.1088, 0.2541], ["P", "8l", 0.2498, 0.2932, 0.7507], ["O", "2a", 0, 0, 0], ["O", "2b", 0, 0.5, 0], ["O", "2c", 0.5, 0, 0.5]], "relaxed_in": "r²SCAN", "starting_structure": "a guess, made by putting other elements into another crystal's structure, and relaxing or resizing it with learned potentials"}, "ground_state": {"method": "r²SCAN", "program": "dft", "energy_above_hull_meV_per_atom": 22, "magnetic_order": "none"}, "notes_on_the_results": {"notes": ["By Löwdin's projections, Cu1's d orbitals hold 9.72 electrons, and dxy + dx²−y² − (dxz + dyz)/2 − dz² is −0.01, with z along the axis of Vzz; Cu3's d orbitals hold 9.72 electrons, and dxy + dx²−y² − (dxz + dyz)/2 − dz² is −0.01, with z along the axis of Vzz; Cu4's d orbitals hold 9.72 electrons, and dxy + dx²−y² − (dxz + dyz)/2 − dz² is −0.01, with z along the axis of Vzz. These counts move charge from anions to cations, so they compare only between sites with like neighbours, and to about 0.03 electron. A positive imbalance makes Vzz more positive, but uneven p orbitals, which aren't counted, often outweigh it.", "At La1, La2, P1, P2, O1, O2 and O3, a coarser mesh of k-points may change the gradient by up to a quarter, or by 0.04 × 10²¹ V/m² where it is small.", "Where the asymmetry is near 1, Vzz's sign and axis say little."]}, "run_times": {"this_property": ["r²SCAN single point with electric field gradients, 2 runs (25 atoms): 54 s (270 k-points) and 86 s (200 k-points) on 16 vCPUs.", "r²SCAN single point (25 atoms, 200 k-points): 84 s on 16 vCPUs (AMD EPYC).", "Together these used 60 vCPU-minutes."]}}